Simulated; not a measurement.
{"formula": "InSbSe", "space_group": "Pm", "property": "Seebeck coefficient against doping and temperature", "of": {"carriers": "holes"}, "method": {"name": "Boltzmann equation at a constant relaxation time, on r²SCAN's bands with spin–orbit coupling and without rVV10", "program": "The DFT code and BoltzTraP2 26.3.1"}, "notes": ["BoltzTraP2 interpolated the bands from 441 k-points that symmetry leaves distinct, and misses further points near the edges by about 2 meV.", "Each mass is that of one parabolic band with as many holes and the same conductivity or Seebeck coefficient.", "The values without an axis are for grains of all orientations side by side. In so low a symmetry the axes are the conductivity's principal ones, which are found anew at each doping and temperature.", "While one sign of carrier conducts, the coefficient depends on how the relaxation time changes with energy, and not on its length. The second set of values has scattering in proportion to the density of states, which in doped crystals missed measurements by more, nearly always falling short, and sometimes had the wrong sign.", "The highest power factor is sought among the dopings of 10¹⁷ to 10²¹ per cm³ that give the coefficient the carriers' own sign, and leave the Fermi level within 0.5 eV of the gap.", "Doping only moves the Fermi level in the static crystal's bands, which is crude at 10²¹ per cm³. Phonon drag and polarons are left out, and whether the crystal can be so doped or so heated isn't calculated.", "The remaining notes are on the crystal's structure and ground state.", "Without spin–orbit coupling, a narrow gap in r²SCAN+rVV10 of a compound of Sb, Te, Hg or Tl can be too wide as well as too narrow."], "caution": "Some of these results are doubtful; see the notes after them.", "values": {"net_doping_per_cm3": [1e+18, 1e+19, 1e+20, 1e+21], "seebeck_coefficient_microvolt_per_K": {"300 K": [483, 287, 111, 25], "600 K": [568, 370, 182, 49], "900 K": [594, 421, 228, 72]}, "seebeck_coefficient_with_scattering_by_density_of_states_microvolt_per_K": {"300 K": [444, 249, 80, 10], "600 K": [522, 325, 139, 17], "900 K": [510, 370, 179, 27]}, "seebeck_coefficient_by_axis_microvolt_per_K": {"best conducting": {"300 K": [482, 286, 110, 24], "600 K": [565, 367, 178, 45], "900 K": [599, 416, 223, 64]}, "second": {"300 K": [476, 280, 108, 30], "600 K": [565, 368, 182, 58], "900 K": [590, 424, 233, 85]}, "third": {"300 K": [513, 315, 129, 20], "600 K": [590, 392, 197, 45], "900 K": [585, 434, 238, 74]}}, "conductivity_over_relaxation_time_1e18_per_ohm_m_s": {"300 K": [0.042, 0.42, 4.1, 32], "600 K": [0.04, 0.4, 3.9, 30], "900 K": [0.039, 0.38, 3.7, 29]}, "conductivity_over_relaxation_time_by_axis_1e18_per_ohm_m_s": {"best conducting": {"300 K": [0.074, 0.74, 7.2, 52], "600 K": [0.07, 0.7, 6.8, 50], "900 K": [0.066, 0.64, 6.2, 46]}, "second": {"300 K": [0.04, 0.4, 3.7, 30], "600 K": [0.037, 0.37, 3.5, 30], "900 K": [0.035, 0.34, 3.4, 29]}, "third": {"300 K": [0.012, 0.12, 1.4, 13], "600 K": [0.014, 0.14, 1.5, 12], "900 K": [0.015, 0.15, 1.5, 12]}}, "undoped_seebeck_coefficient_microvolt_per_K": {"600 K": -247, "900 K": -181}, "undoped_seebeck_coefficient_with_scattering_by_density_of_states_microvolt_per_K": {"600 K": -662, "900 K": -411}, "undoped_seebeck_coefficient_by_axis_microvolt_per_K": {"best conducting": {"600 K": -37, "900 K": -11}, "second": {"600 K": -360, "900 K": -278}, "third": {"600 K": -510, "900 K": -366}}, "undoped_conductivity_over_relaxation_time_1e18_per_ohm_m_s": {"600 K": 0.00018, "900 K": 0.0097}, "undoped_conductivity_over_relaxation_time_by_axis_1e18_per_ohm_m_s": {"best conducting": {"600 K": 0.00025, "900 K": 0.013}, "second": {"600 K": 0.0002, "900 K": 0.01}, "third": {"600 K": 0.00011, "900 K": 0.006}}, "undoped_carriers_of_each_sign_per_cm3": {"600 K": 1700000000000000.0, "900 K": 9.5e+16}, "fermi_level_below_the_valence_band_top_eV": {"300 K": [-0.08, -0.02, 0.07, 0.36], "600 K": [-0.22, -0.1, 0.05, 0.35], "900 K": [-0.37, -0.19, 0.0, 0.33]}, "conductivity_mass_in_electron_masses": {"300 K": [0.67, 0.67, 0.69, 0.89], "600 K": [0.7, 0.7, 0.72, 0.92], "900 K": [0.75, 0.75, 0.76, 0.98]}, "seebeck_mass_in_electron_masses": {"300 K": [0.92, 0.91, 0.88, 0.84], "600 K": [0.89, 0.89, 0.88, 0.83], "900 K": [0.88, 0.88, 0.88, 0.83]}, "highest_power_factor_over_relaxation_time_1e10_W_per_m_K2_s": {"300 K": 5.2, "600 K": 14, "900 K": 22}, "doping_at_that_power_factor_per_cm3": {"300 K": 6e+19, "600 K": 2e+20, "900 K": 3e+20}, "seebeck_coefficient_at_that_power_factor_microvolt_per_K": {"300 K": 142, "600 K": 143, "900 K": 152}, "gap_of_these_bands_eV": 1.04}, "structure": {"cell": {"a": 6.799, "b": 4.072, "c": 7.56, "beta": 106.9}, "sites": [["In", "1a", 0, 0, 0], ["In", "1b", 0.4662, 0.5, 0.0224], ["Sb", "1a", 0.2002, 0, 0.3854], ["Sb", "1b", 0.4986, 0.5, 0.401], ["Se", "1a", 0.5966, 0, 0.864], ["Se", "1b", 0.0806, 0.5, 0.8069]], "relaxed_in": "r²SCAN+rVV10", "starting_structure": "a calculated one from the Alexandria database"}, "ground_state": {"method": "r²SCAN+rVV10", "program": "dft", "energy_above_hull_meV_per_atom": 29, "magnetic_order": "none"}, "notes_on_the_results": {"notes": ["The undoped crystal's own electrons and holes change the coefficient by 10 μV/K or more up to 10¹⁸ per cm³ at 900 K, and the second set's often at heavier doping and lower temperature too. Those values hang on the gap, and on giving electrons and holes the same relaxation time. r²SCAN usually makes a gap too narrow. HSE06 gives these bands a gap of 1.30 eV.", "The bands have a gap of 1.04 eV, against a gap of 1.08 eV without spin–orbit coupling.", "Within 0.3 eV of their top, the valence bands have maxima at the zone-boundary point k = (0.5, 0, 0) (one valley). Here k is in the reciprocal axes of the conventional cell. Valleys with a barrier of under 15 meV between them count as one.", "The undoped values hang on the gap, and the coefficient above all on the assumption that electrons and holes have the same relaxation time. At 600 and 900 K they hold only for a perfect crystal, since a real one's defects can outnumber so few carriers. At 600 K the coefficient can be tens of μV/K off, since the sums count no state over 18 kT from the Fermi level. At 300 K the gap is too wide for the sums to give them."], "on_the_method": {"known_error": "In our only tests with gaps over 1 eV in r²SCAN, on three oxides and TiCoSb, whose gaps reach 2.2 eV, it fell short of all 14 measured coefficients, typically by a third."}}, "run_times": {"this_property": ["r²SCAN single point, 2 runs (6 atoms): 9 s (50 k-points) and 12 s (200 k-points) on 4 vCPUs (AMD EPYC).", "r²SCAN single point with band energies, 2 runs (6 atoms, 50 k-points): 8 s (bands at 32 k-points) and 22 s (bands at 103 k-points) on 4 vCPUs (AMD EPYC).", "r²SCAN+SOC single point with band energies, 3 runs (6 atoms, 50 k-points): from 28 s (bands at 63 k-points) to 50 s (bands at 229 k-points) on 16 vCPUs (AMD EPYC), summing to 2.0 min.", "BoltzTraP2, band interpolation and Boltzmann transport (6 atoms, 12 bands, 441 irreducible k-points): 7 s on 4 vCPUs (AMD EPYC).", "BoltzTraP2, band interpolation and search for valleys (6 atoms, 12 bands, 441 irreducible k-points): 5 s on 4 vCPUs (AMD EPYC).", "Together these used 36 vCPU-minutes."]}}